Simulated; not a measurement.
{"formula": "NaTlCeCl6", "space_group": "P-31c", "property": "orbital make-up of the electronic states", "method": {"name": "r²SCAN+rVV10, with Löwdin's projections of the states", "program": "our DFT code", "known_error": "In our tests on 61 crystals, our DFT code and VASP agreed within 0.05 eV on a centre and 1 point on a share nine times in ten, but another choice of orbitals often changes a share by 10 to 60% of itself, and typically moves a centre by 0.1 eV, or by 0.3 for an early metal's d and 0.7 for a metal's p."}, "notes": ["Our DFT code projects the states on free atoms' orbitals, made orthogonal by Löwdin's method, and our own script averages over energy, so counts and shares are approximate.", "A shell's centre is the mean energy of the middle 80% of its filled states, over all its element's atoms, and its marks are the means around their 10% and 90% points. Its count includes its share of the bonds, so a formally empty shell has one too.", "Energies are from the valence-band top, and states are counted down to −12 eV, or −17 for Tl 6s, Tl 6p, Ce 5d and Cl 3p. A shell may have gaps between its marks, so its centre is a mean and needn't be a level. Weight in a distant band can pull a mark far out, and the centre too.", "The shares of the highest filled and the lowest empty state are means over any states that are degenerate with them. Those within 0.3 eV can differ, since a flatter band nearby can outweigh that state.", "The rest of the states lies in shells that aren't named, such as most elements' outer s, or in no orbital, as between the atoms. Most metals' empty p shells aren't projected on, so their neighbours' counts and shares take in part of that weight.", "The d shell of Ce is wide enough to take in part of the neighbours' states, so its weight in the filled states can be too high.", "These states are calculated without spin–orbit coupling, which would split Ce 4f and Tl 6p.", "The remaining notes are on the crystal's structure and ground state.", "Without spin–orbit coupling, the gap in r²SCAN+rVV10 of a halide of Tl or Pb is typically about 10% too narrow."], "structure": {"cell": {"a": 7.074, "c": 12.886}, "sites": [["Na", "2c", "1/3", "2/3", 0.25], ["Tl", "2b", 0, 0, 0], ["Ce", "2d", "2/3", "1/3", 0.25], ["Cl", "12i", 0.015, 0.3772, 0.6329]], "relaxed_in": "r²SCAN+rVV10", "starting_structure": "a calculated one from the Alexandria database"}, "values": {"filled_shells": {"Tl 6s": {"electrons_per_atom": 1.9, "centre_eV": -2.77, "lower_mark_eV": -4.3, "upper_mark_eV": -0.3}, "Tl 6p": {"electrons_per_atom": 0.7, "centre_eV": null, "lower_mark_eV": null, "upper_mark_eV": -1.7}, "Ce 5d": {"electrons_per_atom": 2.0, "centre_eV": null, "lower_mark_eV": null, "upper_mark_eV": -1.9}, "Ce 4f": {"electrons_per_atom": 1.0, "centre_eV": -1.52, "lower_mark_eV": -2.0, "upper_mark_eV": -0.6}, "Cl 3p": {"electrons_per_atom": 5.4, "centre_eV": -1.9, "lower_mark_eV": -2.9, "upper_mark_eV": -1.1}}, "shares_within_0.3_eV_of_the_valence_band_top_percent": {"Cl 3p": 57, "Tl 6s": 32, "Ce 4f": 7, "Ce 5d": 1, "the rest": 2}, "shares_within_0.3_eV_of_the_conduction_band_bottom_percent": {"Ce 4f": 97, "Cl 3p": 3}, "shares_of_the_highest_filled_state_percent": {"Cl 3p": 57, "Tl 6s": 31, "Ce 4f": 10, "the rest": 1}, "shares_of_the_lowest_empty_state_percent": {"Ce 4f": 100}}, "ground_state": {"method": "r²SCAN+rVV10", "program": "our DFT code", "energy_above_hull_meV_per_atom": 36, "magnetic_order": "none"}, "notes_on_the_results": {"notes": ["Part of Tl 6p lies far down, among the s bands, which pull its lower mark down to −14.0 eV, and can pull its centre too, which comes out at −4.63 eV, so neither is given as a value.", "Part of Ce 5d lies far down, among the s bands, which pull its lower mark down to −14.2 eV, and can pull its centre too, which comes out at −4.26 eV, so neither is given as a value."]}, "run_times": {"this_property": ["Our DFT code, r²SCAN+rVV10 single point with density of states (18 atoms, 75 k-points, 405-point k-mesh for the density of states): 37 s on 16 vCPUs (Intel Xeon)."]}}